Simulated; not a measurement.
{"formula": "Pd8GaAs2", "space_group": "Immm", "property": "plasma frequency and Fermi velocity", "method": {"name": "r²SCAN", "program": "The DFT code and BoltzTraP2 26.3.1", "known_error": "In our tests on 28 metals, its plasma frequencies missed the measured ones by 13% in the median and were mostly too high, most of all in the magnets Fe and FeSn, at 1.7 and 2.6 times the measured."}, "notes": ["BoltzTraP2 interpolated the bands from 1319 irreducible k-points. The sums over the Fermi surface are at 300 K, without spin–orbit coupling. The plasma frequency is Drude's, unscreened. All electrons are taken to have one mean free path λ, which isn't calculated. Correlations that make electrons heavier are left out."], "values": {"plasma_frequency_eV": 4.08, "rms_fermi_velocity_1e5_m_per_s": 5.37, "resistivity_times_mean_free_path_1e-16_ohm_m2": 17.1, "lowest_plasma_frequency_eV": 3.72, "highest_plasma_frequency_eV": 4.7, "resistivity_times_mean_free_path_along_best_axis_1e-16_ohm_m2": 13.6, "resistivity_times_mean_free_path_along_worst_axis_1e-16_ohm_m2": 20.7}, "structure": {"cell": {"a": 3.953, "b": 7.195, "c": 11.831}, "sites": [["Pd", "4g", 0, 0.3088, 0], ["Pd", "4i", 0, 0, 0.1329], ["Pd", "8l", 0, 0.2206, 0.3339], ["Ga", "2b", 0, 0.5, 0.5], ["As", "4j", 0.5, 0, 0.3204]], "relaxed_in": "r²SCAN", "starting_structure": "a calculated one from the Alexandria database"}, "ground_state": {"method": "r²SCAN", "program": "dft", "energy_above_hull_meV_per_atom": 52, "magnetic_order": "none"}, "notes_on_the_results": {"notes": ["The plasma frequency is 4.70 eV along b, 3.73 along c and 3.72 along a, with a root mean square of 4.08. On their own k-mesh, these sums have 0.34 states per eV and atom at the Fermi level.", "The resistivity times λ is 13.6 × 10⁻¹⁶ Ω m² along b, 18.5 along c and 20.7 along a, with a harmonic mean of 17.1."]}, "run_times": {"this_property": ["r²SCAN single point with band energies, 8 runs (11 atoms, 300 k-points): from 17 s (bands at 93 k-points) to 56 s (bands at 560 k-points) on 16 vCPUs (Intel Xeon), summing to 5.1 min.", "BoltzTraP2, band interpolation and Boltzmann transport, 4 runs (11 atoms, 5 bands): from 5 s (93 irreducible k-points) to 10 s (1,319 irreducible k-points) on 4 vCPUs (AMD EPYC), summing to 26 s.", "Together these used 83 vCPU-minutes."]}}